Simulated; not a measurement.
{"formula": "Cu2MgSiSe2S2", "space_group": "Fmm2", "property": "large polarons", "method": {"name": "r²SCAN, by Fröhlich's model and Feynman's solution of it, from the band masses, the Born charges and the vibrations at Γ", "program": "dft", "known_error": "In our tests on six simple semiconductors and halides, the electrons' coupling lay within 20% of the value that follows from measurements in five (listed by Devreese, arXiv:cond-mat/0004497) and was half of it in CuCl (whose measured phonon we took from memory), and holes, edges of d or f bands and compounds of Pb, Bi or Po weren't tested."}, "notes": ["Spin–orbit coupling is left out. Where an edge is made of the levels of Se, other than s levels, it can change that carrier's mass severalfold, and the other values change with the mass.", "Masses are in electron masses, at the polar phonons' energy from each band edge, and α is the Fröhlich coupling. The model leaves out short-range forces, which can trap a carrier whatever its α.", "Here k is in the reciprocal vectors of the cell that is given.", "The remaining notes are on the crystal's structure and ground state.", "r²SCAN puts Cu's and Ag's filled d levels too high, so such a compound's gap is typically 0.6 to 1.1 eV too narrow, and can close."], "values": {"electron_frohlich_coupling": 0.346, "electron_polaron_binding_meV": 14, "electron_polaron_mass_m_e": 0.25, "hole_frohlich_coupling": 0.682, "hole_polaron_binding_meV": 28, "hole_polaron_mass_m_e": 0.99, "mean_longitudinal_polar_phonon_meV": 41}, "structure": {"cell": {"a": 7.811, "b": 7.832, "c": 10.548}, "sites": [["Cu", "8b", 0.25, 0.25, 0], ["Mg", "4a", 0, 0, 0.2234], ["Si", "4a", 0, 0, 0.7328], ["Se", "8c", 0, 0.2318, 0.864], ["S", "8d", 0.2214, 0, 0.6101]], "relaxed_in": "r²SCAN", "starting_structure": "a calculated one from the Open Quantum Materials Database"}, "ground_state": {"method": "r²SCAN", "program": "dft", "energy_above_hull_meV_per_atom": 25, "magnetic_order": "none"}, "notes_on_the_results": {"notes": ["ε∞ is 6.59 and ε₀ is 8.78, and 1/ε∞ − 1/ε₀, as a mean over directions, is 0.0381. The longitudinal polar modes that screen most lie between 21 and 61 meV.", "Electrons, at Γ: the conductivity mass is 0.23, and α uses ⟨√m⟩² = 0.23. Summed over the polar modes, α is 0.35, and with a mean phonon of 41 meV the length √(ħ/2mω) is 20.0 Å. The polaron is bound by 14.1 meV, and its mass is 0.25.", "Holes, at Γ: the conductivity mass is 0.87, and α uses ⟨√m⟩² = 0.91, over 2 bands. Summed over the polar modes, α is 0.68, and with a mean phonon of 40 meV the length √(ħ/2mω) is 10.2 Å. The polaron is bound by 27.8 meV, and its mass is 0.99. By direction and band, the masses run from about 0.27 to 3.1 or more, so one mass stands for them only roughly. Another valley at the zone-boundary point k = (1, 0, 0), 0.10 eV further from the gap, is left out."]}, "run_times": {"this_property": ["r²SCAN DFPT Γ-point phonons, permittivity and Born charges with their ground state (8 atoms, 96 k-points, further k-points of its own for the field's response): 42 s on 16 vCPUs (AMD EPYC).", "r²SCAN single point with band energies, 4 runs (8 atoms, 4×4×4 k-mesh): from 11 s (bands at 8 k-points) to 19 s (bands at 56 k-points) on 4 vCPUs (AMD EPYC), summing to 53 s.", "Together these used 15 vCPU-minutes."]}}